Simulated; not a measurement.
{"formula": "BaAlTaO5", "space_group": "C2/c", "property": "spin–orbit splittings at the band edges", "method": {"name": "r²SCAN with spin–orbit coupling", "program": "dft", "known_error": "In our tests on 11 semiconductors with no atom heavier than tellurium, r²SCAN's split-off energies were typically 5% under the measured ones (in Carrier and Wei, arXiv:cond-mat/0403409), while its gaps are usually too narrow, and its spin splittings have had only one test against measurement (Sakano et al., arXiv:1205.3005)."}, "notes": ["The bands, and so the gap, were made self-consistent with spin–orbit coupling, with no atom moved.", "The crystal has an inversion, which with time reversal keeps every level twofold, so no band's spins are split.", "Coordinates of k are in the reciprocal axes of the conventional cell.", "The remaining notes are on the crystal's structure and ground state.", "In a wide-gap oxide of Ti, V, Nb, Ta, Mo or W, the gap in r²SCAN is typically 0 to 15% below the measured edge of absorption, by our tests."], "values": {"r²SCAN_gap_without_the_coupling_eV": 4.19, "r²SCAN_gap_with_the_coupling_eV": 4.12, "valence_top_at": "near k = (0.47, 0, −0.12)", "conduction_bottom_at": "zone-boundary point k = (0.5, 0.5, 0)", "valence_spin_splitting_meV": 0, "valence_spin_splitting_coefficient_α_eV_Å": 0, "conduction_spin_splitting_meV": 0, "conduction_spin_splitting_coefficient_α_eV_Å": 0}, "structure": {"cell": {"a": 7.047, "b": 9.353, "c": 7.521, "beta": 114.51}, "sites": [["Ba", "4e", 0, 0.3323, 0.25], ["Al", "4e", 0, 0.6897, 0.25], ["Ta", "4a", 0, 0, 0], ["O", "4e", 0, 0.056, 0.25], ["O", "8f", 0.0854, 0.1986, 0.6051], ["O", "8f", 0.2043, 0.4282, 0.8985]], "relaxed_in": "r²SCAN", "starting_structure": "a calculated one from the Alexandria database"}, "ground_state": {"method": "r²SCAN", "program": "dft", "energy_above_hull_meV_per_atom": 39, "magnetic_order": "none"}, "notes_on_the_results": {"notes": ["Without the coupling, neither edge is a threefold level that lies clear of the other bands, so no split-off energy is given."]}, "run_times": {"this_property": ["r²SCAN+SOC single point with band energies (16 atoms, 45 k-points, with a search for the band edges over many further k-points): 16 s on 16 vCPUs (AMD EPYC)."]}}